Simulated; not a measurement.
{"formula": "Ag3OsCl2F6", "space_group": "C2/m", "property": "magnetic ground state among collinear orders", "method": {"name": "r²SCAN", "program": "dft", "known_error": "On insulators without a U in our tests, it told rightly whether a magnet has a net moment or is an antiferromagnet in 124 of 135, missed measured ordered moments by 0.4 μB on average, and gave an order to 9 of 22 that really have none. Its competing phases and elements may have used any of our builds. Put on one zero, their energies agreed within 0.13 meV per atom in nine of ten, but about one magnetic run in fifty ended in another state."}, "notes": ["The moments are spins alone, and a site's is that within a sphere whose radius is about 0.4 of its atom's shortest bond. That holds only a third to three quarters of a 4d or 5d ion's spin.", "A label such as F1 counts that element's sites, in the structure's order.", "The values with spin–orbit coupling rest on a further run, with no atom moved and the spins started along c. All the others leave it out.", "With spin–orbit coupling a gap in r²SCAN is usually too narrow, so it needn't be nearer the real one than the gap without.", "The magnetic orders were compared without spin–orbit coupling, which is strong on Os, and can change which is lowest."], "caution": "Some of these results are doubtful; see the notes after them.", "structure": {"cell": {"a": 13.401, "b": 6.974, "c": 4.568, "beta": 92.09}, "sites": [["Ag", "2a", 0, 0, 0], ["Ag", "4f", 0.25, 0.25, 0.5], ["Os", "2d", 0, 0.5, 0.5], ["Cl", "4i", 0.1817, 0, 0.1661], ["F", "4i", 0.3865, 0, 0.7342], ["F", "8j", 0.063, 0.3045, 0.7277]], "relaxed_in": "r²SCAN", "starting_structure": "a calculated one from the Alexandria database"}, "values": {"magnetic_order": "antiferromagnetic", "kind_of_order_is_decided_in_this_method": true, "net_moment_μB_per_formula_unit": 0.0, "site_moments_μB": {"Os": [1.37, -1.37], "F1": [0.12, -0.12], "F2": [0.11, -0.11]}, "with_spin_orbit": {"sizes_of_spin_moments_μB": {"Os": 1.32}}, "without_it_on_the_same_k_points": {"sizes_of_spin_moments_μB": {"Os": 1.37}}, "list_of_orders": [{"order": "the ground state's order (spins opposed in all of the Os–Os pairs at 4.57 Å, none at 6.97 Å and all at 7.55 Å)", "energy_meV_per_magnetic_atom": -2.8}, {"order": "spins opposed in all of the Os–Os pairs at 4.57 Å, all at 6.97 Å and half at 7.55 Å", "energy_meV_per_magnetic_atom": -2.3}, {"order": "spins opposed in all of the Os–Os pairs at 4.57 Å, none at 6.97 Å and none at 7.55 Å", "energy_meV_per_magnetic_atom": -1.9}, {"order": "spins opposed in none of the Os–Os pairs at 4.57 Å, none at 6.97 Å and all at 7.55 Å", "energy_meV_per_magnetic_atom": -1.5}, {"order": "parallel spins", "energy_meV_per_magnetic_atom": 0}]}, "ground_state": {"method": "r²SCAN", "program": "dft", "energy_above_hull_meV_per_atom": 4}, "notes_on_the_results": {"notes": ["By their coarse meshes of k-points, the list's energies can be several meV off.", "Spins are opposed in all of the Os–Os pairs at 4.57 Å.", "This is the lowest state found from 11 collinear starts. The list's distances and energies, per Os, are from rougher runs with fewer k-points, on the structure relaxed from parallel spins. With the full k-points, and relaxed only where that promised a gain, this state lies 2.8 meV per Os below parallel spins. Relaxing this order promised next to no gain, so its structure is the one to which the parallel start relaxed. The list leaves out further states, from −1.0 up.", "Without a U, the gap in r²SCAN of a compound with moments on an open d shell can be several times too narrow."]}}